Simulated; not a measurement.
{"formula": "LaCoAl2", "space_group": "Cmcm", "property": "Bader charges", "method": {"name": "r²SCAN, with Bader's analysis of the density", "program": "our DFT code", "known_error": "In our tests on over 100 crystals, our DFT code's and VASP's mean charges of an element differed by 0.01 e in the median, and by about 0.3 e at most, in perchlorates, where our DFT code's match a calculation with all the electrons."}, "notes": ["A Bader charge is not an oxidation state: in a salt it's usually smaller, and in an alloy it also counts how the atoms share the space.", "Our own script averages the atoms' charges, and gives any maximum of the density on a bond between two like atoms of a non-metal or metalloid to those atoms.", "Electrons between the atoms, as in an electride, count as an atom's unless the density has a maximum there.", "The remaining notes are on the crystal's structure and ground state.", "r²SCAN puts the magnetic metals Cr, Fe and Co too low in energy beside many of their compounds, so one that has been made can seem unstable, most of all where that element is among its competing phases."], "values": {"mean_charges_e": {"La": 1.16, "Co": -2.78, "Al": 0.81}, "mean_basin_volumes_Å3": {"La": 22.8, "Co": 25.4, "Al": 13.9}}, "structure": {"cell": {"a": 4.217, "b": 10.159, "c": 7.096}, "sites": [["La", "4c", 0, 0.0427, 0.25], ["Co", "4c", 0, 0.7997, 0.25], ["Al", "8f", 0, 0.3239, 0.0568]], "relaxed_in": "r²SCAN", "starting_structure": "a calculated one from the Alexandria database"}, "ground_state": {"method": "r²SCAN", "program": "our DFT code", "energy_above_hull_meV_per_atom": 63, "magnetic_order": "none"}, "run_times": {"this_property": ["Our DFT code, r²SCAN single point with Bader charges (8 atoms, 576 k-points): 60 s on 4 vCPUs (Intel Xeon)."]}}